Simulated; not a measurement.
{"formula": "NiRhPd6", "space_group": "P4/mmm", "property": "electric field gradients and quadrupole couplings", "method": {"name": "r²SCAN", "program": "our DFT code", "known_error": "In our tests on 74 crystals, none a known magnet or with a U, 83 quadrupole couplings lay typically 10% from the measured ones, but small ones can be far off, and in four salts with nearly degenerate d orbitals Fe's Mössbauer splittings were mostly 1.6 to 3 times too large."}, "notes": ["The gradients are for atoms at rest. Vzz is the tensor's principal value of largest size. A coupling is the size of eQVzz/h, for the isotope's tabulated quadrupole moment Q (Stone, IAEA, INDC(NDS)-0833, 2021). A site's number counts its element's sites in the structure's order.", "The gradient at Ni is less sure than the known error says. In our repeats of gradients over 0.3 × 10²¹ V/m² that passed our other checks, our DFT code's and VASP's sizes differed by over a quarter at 17 of 48 sites of Ni and 12 of 44 of Ir, against 4% of all others.", "The gradients are those of the magnetic state, whose order, uneven filling of the orbitals or slight distortion can give a site a gradient or an asymmetry that the structure's symmetry forbids. Where it makes a site's atoms differ, the largest is given. An NQR line leaves out the hyperfine field of that order, which would split it.", "The remaining notes are on the crystal's structure and ground state.", "r²SCAN can give a metal moments that are too large, or that the real one lacks, and can choose the wrong order."], "caution": "Some of these results are doubtful; see the notes after them.", "structure": {"cell": {"a": 3.858, "c": 7.738}, "sites": [["Ni", "1a", 0, 0, 0], ["Rh", "1b", 0, 0, 0.5], ["Pd", "1c", 0.5, 0.5, 0], ["Pd", "1d", 0.5, 0.5, 0.5], ["Pd", "4i", 0, 0.5, 0.2458]], "relaxed_in": "r²SCAN", "starting_structure": "a calculated one from the Alexandria database"}, "values": {"sites": {"Ni": {"Vzz_1e21_V_per_m2": -9.47, "asymmetry": 0.0, "Vzz_axis": "along c", "isotope": "61Ni", "quadrupole_coupling_size_MHz": 37.1, "highest_NQR_line_MHz": 18.5}, "Rh": {"Vzz_1e21_V_per_m2": -1.4, "asymmetry": 0.0}, "Pd1": {"Vzz_1e21_V_per_m2": -1.22, "asymmetry": 0.0, "isotope": "105Pd", "quadrupole_coupling_size_MHz": 19.5, "highest_NQR_line_MHz": 5.85}, "Pd2": {"Vzz_1e21_V_per_m2": -1.97, "asymmetry": 0.0, "isotope": "105Pd", "quadrupole_coupling_size_MHz": 31.4, "highest_NQR_line_MHz": 9.42}, "Pd3": {"Vzz_1e21_V_per_m2": 0.72, "asymmetry": 0.83, "isotope": "105Pd", "quadrupole_coupling_size_MHz": 11.4, "highest_NQR_line_MHz": 3.11}}}, "ground_state": {"method": "r²SCAN", "program": "our DFT code", "energy_above_hull_meV_per_atom": 56, "magnetic_order": "ferromagnetic"}, "notes_on_the_results": {"notes": ["By Löwdin's projections, Ni's d orbitals hold 8.68 electrons, and dxy + dx²−y² − (dxz + dyz)/2 − dz² is −0.31, with z along the axis of Vzz. These counts move charge from anions to cations, so they compare only between sites with like neighbours, and to about 0.03 electron. A positive imbalance makes Vzz more positive, but uneven p orbitals, which aren't counted, often outweigh it.", "The gradient at Pd1, Pd2 and Pd3 is what is left of large parts that cancel. In our repeats of gradients over 0.3 × 10²¹ V/m² that passed our other checks, our DFT code's and VASP's sizes differed by over a quarter at 3 of 36 sites of Pd and 12 of 55 of Pt.", "At Rh, Pd1, Pd2 and Pd3, a coarser mesh of k-points may change the gradient by up to a quarter, or by 0.04 × 10²¹ V/m² where it is small.", "Where the asymmetry is near 1, Vzz's sign and axis say little.", "The remaining notes are on the crystal's structure and ground state.", "The ground state leaves out spin–orbit coupling, which is strong on Rh, and can change or remove the moments, and with them the order and any gap."]}, "run_times": {"this_property": ["Our DFT code, r²SCAN single point with electric field gradients, 2 runs (8 atoms, spin-polarised): 49 s (1,620 k-points) and 79 s (3,388 k-points) on 16 vCPUs (AMD EPYC).", "Our DFT code, r²SCAN single point (8 atoms, 810 k-points, spin-polarised): 1.8 min on 4 vCPUs (AMD EPYC).", "Together these used 41 vCPU-minutes."]}}